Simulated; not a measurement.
{"formula": "MnPt8Zn2", "space_group": "C2/m", "property": "plasma frequency and Fermi velocity", "method": {"name": "r²SCAN", "program": "The DFT code and BoltzTraP2 26.3.1", "known_error": "In our tests on 28 metals, its plasma frequencies missed the measured ones by 13% in the median and were mostly too high, most of all in the magnets Fe and FeSn, at 1.7 and 2.6 times the measured."}, "notes": ["BoltzTraP2 interpolated the bands from 9967 irreducible k-points. The sums over the Fermi surface are at 300 K, without spin–orbit coupling. The plasma frequency is Drude's, unscreened. All electrons are taken to have one mean free path λ, which isn't calculated. Correlations that make electrons heavier are left out.", "These are the figures of the magnetic order that is given, and can change much with that order.", "The remaining notes are on the crystal's structure and ground state.", "r²SCAN can give a metal moments that are too large, or that the real one lacks, and can choose the wrong order."], "values": {"plasma_frequency_eV": 2.76, "rms_fermi_velocity_1e5_m_per_s": 2.55, "resistivity_times_mean_free_path_1e-16_ohm_m2": 20.1, "lowest_plasma_frequency_eV": 2.62, "highest_plasma_frequency_eV": 3.0, "resistivity_times_mean_free_path_along_best_axis_1e-16_ohm_m2": 19.1, "resistivity_times_mean_free_path_along_worst_axis_1e-16_ohm_m2": 21.0}, "structure": {"cell": {"a": 13.972, "b": 3.935, "c": 6.202, "beta": 106.46}, "sites": [["Mn", "2a", 0, 0, 0], ["Pt", "4i", 0.0971, 0, 0.4549], ["Pt", "4i", 0.1803, 0, 0.919], ["Pt", "4i", 0.3605, 0, 0.8076], ["Pt", "4i", 0.4537, 0, 0.2749], ["Zn", "4i", 0.2742, 0, 0.3561]], "relaxed_in": "r²SCAN", "starting_structure": "a calculated one from the Alexandria database"}, "ground_state": {"method": "r²SCAN", "program": "dft", "energy_above_hull_meV_per_atom": 52, "magnetic_order": "antiferromagnetic"}, "notes_on_the_results": {"notes": ["The plasma frequency is 3.00 eV along [10−1], 2.64 at 21° from the normal to the ab plane and 2.62 along b, with a root mean square of 2.76. On their own k-mesh, these sums have 0.67 states per eV and atom at the Fermi level.", "The resistivity times λ is 19.1 × 10⁻¹⁶ Ω m² at 14° from a, 20.4 along b and 21.0 at 14° from the normal to the ab plane, with a harmonic mean of 20.1."]}, "run_times": {"this_property": ["r²SCAN single point with band energies, 66 runs (22 atoms, 300 k-points, spin-polarised): from 50 s (bands at 69 k-points) to 7.0 min (bands at 284 k-points) on 16 vCPUs, summing to 2.7 h.", "BoltzTraP2, band interpolation and Boltzmann transport, 4 runs (22 atoms): from 5 s (22 bands, 69 irreducible k-points) to 15 s (24 bands, 1,326 irreducible k-points) on 4 vCPUs (AMD EPYC), summing to 34 s.", "BoltzTraP2, band interpolation and Boltzmann transport, 2 runs (22 atoms, 24 bands): 41 s (3,692 irreducible k-points) and 9.6 min (9,967 irreducible k-points) on 32 vCPUs.", "Together these used 49 vCPU-hours."]}}